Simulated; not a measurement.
{"formula": "LiYb3Cd2", "space_group": "P-3m1", "property": "orbital make-up of the electronic states", "method": {"name": "r²SCAN, with Löwdin's projections of the states", "program": "our DFT code", "known_error": "In our tests on 61 crystals, our DFT code and VASP agreed within 0.05 eV on a centre and 1 point on a share nine times in ten, but another choice of orbitals often changes a share by 10 to 60% of itself, and typically moves a centre by 0.1 eV, or by 0.3 for an early metal's d and 0.7 for a metal's p."}, "notes": ["Our DFT code projects the states on free atoms' orbitals, made orthogonal by Löwdin's method, and our own script averages over energy, so counts and shares are approximate.", "A shell's centre is the mean energy of the middle 80% of its filled states, over all its element's atoms, and its marks are the means around their 10% and 90% points. Its count includes its share of the bonds, so a formally empty shell has one too.", "In our tests against measurement (in arXiv:1505.05245 and arXiv:2007.11150), r²SCAN put the d states of Zn and Cd 1.6 to 3.2 eV too high.", "Energies are from the Fermi level, and states are counted down to −12 eV, or −17 for Yb 5d and Cd 4d. A shell may have gaps between its marks, so its centre is a mean and needn't be a level. Weight in a distant band can pull a mark far out, and the centre too.", "Densities of states are of both spins, and are converged to about 5%, except beside narrow peaks and in dips. Those at the Fermi level are averaged over about 0.1 eV, so beside a steep edge they take in its tail.", "The rest of the states lies in shells that aren't named, such as most elements' outer s, or in no orbital, as between the atoms. Most metals' empty p shells aren't projected on, so their neighbours' counts and shares take in part of that weight.", "The d shell of Yb is wide enough to take in part of the neighbours' states, so its weight in the filled states and at the Fermi level can be too high.", "These states are calculated without spin–orbit coupling, which would split Yb 4f.", "The remaining notes are on the crystal's structure and ground state.", "r²SCAN binds trivalent Yb too weakly, by about 0.6 eV for each Yb atom beyond its usual error, and divalent YbCl₂ by 0.4, in our tests against measurement. It also puts Yb's filled 4f levels too high, which narrows the gap of a compound of divalent Yb or closes it."], "structure": {"cell": {"a": 5.313, "c": 6.516}, "sites": [["Li", "1a", 0, 0, 0], ["Yb", "1b", 0, 0, 0.5], ["Yb", "2d", "1/3", "2/3", 0.1771], ["Cd", "2d", "1/3", "2/3", 0.6824]], "relaxed_in": "r²SCAN", "starting_structure": "a guess, made by putting other elements into another crystal's structure, and relaxing or resizing it with learned potentials"}, "values": {"filled_shells": {"Yb 5d": {"electrons_per_atom": 2.0, "centre_eV": -1.69, "lower_mark_eV": -4.6, "upper_mark_eV": -0.3}, "Yb 4f": {"electrons_per_atom": 13.8, "centre_eV": -0.35, "lower_mark_eV": -0.4, "upper_mark_eV": -0.3}, "Cd 4d": {"electrons_per_atom": 9.9, "centre_eV": -8.94, "lower_mark_eV": -9.0, "upper_mark_eV": -8.8}}, "states_at_the_fermi_level_per_eV_per_atom": 1.09, "mean_states_per_eV_per_atom_in_ranges_from_the_fermi_level": {"−1.5 to 0 eV": 5.13, "−0.3 to 0 eV": null, "0 to 0.3 eV": 0.82, "0 to 1.5 eV": 0.66}, "shares_at_the_fermi_level_percent": {"Yb 5d": 41, "Yb 4f": 40, "the rest": 18}, "states_at_the_fermi_level_per_eV_per_atom_of_its_element": {"Yb 5d": 0.9, "Yb 4f": 0.87, "Cd 4d": 0.011}}, "ground_state": {"method": "r²SCAN", "program": "our DFT code", "energy_above_hull_meV_per_atom": 6, "magnetic_order": "none"}, "notes_on_the_results": {"notes": ["No value is given for the mean density of states from −0.3 to 0 eV, since the k-mesh may be too coarse for it.", "Within 1.5 eV of the Fermi level the density of states, per eV and atom and averaged over about 0.1 eV, is highest (31.74) at −0.35 eV. It stays above half of that from −0.42 to −0.23 eV. Within 1.5 eV of the Fermi level it is lowest (0.37) at the lower end of that range."]}, "run_times": {"this_property": ["Our DFT code, r²SCAN single point with density of states (6 atoms, 384 k-points, 1,960-point k-mesh for the density of states): 23 s on 16 vCPUs (Intel Xeon)."]}}